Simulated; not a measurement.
{"formula": "PaN", "space_group": "Fm-3m", "property": "optical response and colour of a metal", "method": {"name": "r²SCAN", "program": "dft", "known_error": "In our tests on 21 metals, its reflectance near 633 nm missed the measured one by 4 percentage points in the median, but by 19 to 28 in copper, TiN and AuAl₂, and in an earlier test by 38 in VN."}, "notes": ["The spectrum is that of independent particles, without local fields or spin–orbit coupling. The free electrons' damping isn't calculated, but taken as 0.1 eV. The transitions between bands are smeared by 0.1 eV, and their lifetimes, which would smooth peaks and dips, are left out.", "A reflectance is a flat surface's at normal incidence, and the colour is that of its mirror reflection in daylight. They and ε are means over polarisations. The film is free-standing and has that mean ε, and the sunlight is AM1.5G. The sphere is far smaller than the wavelength, and a value for a range is a mean over photon energy.", "Correlation, which makes the electrons of a narrow f band heavier, is left out, so the real plasma energies are probably lower. r²SCAN misplaces the f levels of Pa, so the transitions from or to them are unreliable.", "The lowest plasmon is taken as the first energy at which ε₁ rises through zero with an ε₂ under 2, or under 5 if that zero is sharp. The strongest peak of energy loss can lie far higher. Over 8 eV ε₁ often grazes zero, so the plasmon can be many eV wide, and another zero could have counted. Its energy hasn't been tested against measurement.", "The remaining notes are on the crystal's structure and ground state.", "Few compounds of Pa have been made, so a missing competing phase is likelier than usual.", "DFT can miss strong correlation in the 5f bands of protactinium, so the real states at the Fermi level may be quite different."], "values": {"unscreened_plasma_energy_of_free_electrons_eV": 4.61, "lowest_plasmon_eV": 13.9, "interband_onset_eV": null, "reflectance_percent": {"450 nm": 26, "550 nm": 48, "633 nm": 60, "650 nm": 61}, "permittivity_at_633_nm": {"ε1": -6.9, "ε2": 15}, "interband_ε2": {"0.5 eV": 13, "0.75 eV": 20, "1 eV": 16, "1.25 eV": 14, "1.5 eV": 14, "2 eV": 13, "3 eV": 5.0, "5 eV": 10}, "plasmonic_quality_−ε1/ε2_at_633_nm": 0.47, "colour_CIELAB": {"L*": 75, "a*": 4, "b*": 27, "C*": 27}, "sunlight_absorbed_by_an_opaque_piece_percent": 48, "daylight_through_a_10_nm_film_percent": 44, "absorption_of_a_small_sphere_in_water_um2_per_um3": {"400 to 700 nm": 24, "700 to 1350 nm": 7.8}, "mean_interband_ε2_from_800_to_2500_nm": 16}, "structure": {"cell": {"a": 4.945}, "sites": [["Pa", "4a", 0, 0, 0], ["N", "4b", 0.5, 0.5, 0.5]], "relaxed_in": "r²SCAN", "starting_structure": "a calculated one from the Materials Project"}, "ground_state": {"method": "r²SCAN", "program": "dft", "energy_above_hull_meV_per_atom": 0, "magnetic_order": "none"}, "notes_on_the_results": {"notes": ["The mean ε₁ first rises through zero at 1.38 eV, but with an ε₂ of 15 that is too damped to count as a plasmon. The lowest zero that is sharp, or has little loss, is the plasmon at 13.90 eV.", "Up to 8 eV, the mean ε₂ of the transitions between bands has local peaks of 23 at 1.8 eV, 18 at 4.6 eV and 7.2 at 6.6 eV. It is already over 1 at 0.3 eV, the lowest energy that is looked at, so no onset is given. A clear window, in which it stays under 1 just above the plasmon, is looked for only where the plasmon lies under 5 eV.", "Between 0.5 and 5 eV, a small sphere of it in water absorbs with its most prominent peak at 2.40 eV, where its cross-section for each volume is 34 μm² per μm³ and ε is −1.0 + 6.6i. By 5 eV that cross-section has risen further, to 50. The sphere's plasmon needs ε₁ near −3.5 and a small ε₂."]}, "run_times": {"this_property": ["r²SCAN single point with independent-particle optics (2 atoms, 2,000 k-points, 23 empty bands): 23 s on 4 vCPUs (AMD EPYC)."]}}